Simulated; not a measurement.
{"formula": "RbPtNpS3", "space_group": "Cmcm", "property": "Bader charges", "method": {"name": "r²SCAN+rVV10, with Bader's analysis of the density", "program": "our DFT code", "known_error": "In our tests on over 100 crystals, our DFT code's and VASP's mean charges of an element differed by 0.01 e in the median, and by about 0.3 e at most, in perchlorates, where our DFT code's match a calculation with all the electrons."}, "notes": ["Sites are numbered by element in the order of the structure's list, and are given only where an element's atoms differ by 0.05 e or more.", "A Bader charge is not an oxidation state: in a salt it's usually smaller, and in an alloy it also counts how the atoms share the space.", "Our own script averages the atoms' charges, and gives any maximum of the density on a bond between two like atoms of a non-metal or metalloid to those atoms.", "Electrons between the atoms, as in an electride, count as an atom's unless the density has a maximum there.", "The values leave out spin–orbit coupling.", "The remaining notes are on the crystal's structure and ground state.", "A partly filled 5f shell has several states in r²SCAN, and a calculation can end in one that is up to 0.1 eV per atom above the lowest, with another gap and another ranking of the magnetic orders.", "The ground state's moments on neptunium are the spins alone, without the orbital moments that spin–orbit coupling brings. The real moments on neptunium, and their order, may be quite different, or they may vanish.", "r²SCAN puts the filled 5f levels of neptunium too high and the empty ones too low, which can close a gap.", "r²SCAN+rVV10 can give a metal moments that are too large, or that the real one lacks, and can choose the wrong order."], "caution": "The crystal's structure or ground state is in some doubt; see the notes after the results.", "structure": {"cell": {"a": 3.817, "b": 14.779, "c": 10.291}, "sites": [["Rb", "4c", 0, 0.2565, 0.25], ["Pt", "4c", 0, 0.5334, 0.25], ["Np", "4a", 0, 0, 0], ["S", "4c", 0, 0.9396, 0.25], ["S", "8f", 0, 0.3739, 0.5535]], "relaxed_in": "r²SCAN+rVV10", "starting_structure": "a calculated one from the Alexandria database"}, "values": {"mean_charges_e": {"Rb": 0.82, "Pt": -0.12, "Np": 1.92, "S": -0.88}, "charges_of_unlike_sites_e": {"S1": -0.7, "S2": -0.96}, "mean_basin_volumes_Å3": {"Rb": 26.1, "Pt": 20.9, "Np": 18.2, "S": 26.6}}, "ground_state": {"method": "r²SCAN+rVV10", "program": "our DFT code", "energy_above_hull_meV_per_atom": 92, "magnetic_order": "antiferromagnetic", "kind_of_order_is_decided_in_this_method": false}, "notes_on_the_results": {"notes": ["The remaining notes are on the crystal's structure and ground state.", "The magnetic order is undecided, since the lowest states are too close to rank with confidence.", "Spin–orbit coupling takes the ground state's density of states at the Fermi level from 0.28 to 0.39 per eV per atom."]}, "run_times": {"this_property": ["Our DFT code, r²SCAN+rVV10 single point with Bader charges (24 atoms, 160 k-points, spin-polarised): 4.7 min on 16 vCPUs (Intel Xeon)."]}}